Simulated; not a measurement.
{"formula": "Au7Zn5", "space_group": "C2/m", "property": "Mössbauer parameters", "of": {"nucleus": "197Au"}, "method": {"name": "r²SCAN", "program": "dft", "known_error": "Those of linear gold(I) were 11 to 38% too small, and those of square-planar gold(III) up to 1.9 mm/s off, most of all where the measured one is near zero."}, "notes": ["Spin–orbit coupling is left out, which can move the gradients at and beside Au. In our tests it moved some heavy elements' by next to nothing, and Bi's in Bi₂Se₃ by over half.", "Where the asymmetry is near 1, the signs and Vzz's axis say little."], "caution": "Some of these results are doubtful; see the notes after them.", "structure": {"cell": {"a": 12.024, "b": 3.863, "c": 9.342, "beta": 116.21}, "sites": [["Au", "2a", 0, 0, 0], ["Au", "4i", 0.1145, 0, 0.7742], ["Au", "4i", 0.1497, 0, 0.4908], ["Au", "4i", 0.4154, 0, 0.7556], ["Zn", "2d", 0, 0.5, 0.5], ["Zn", "4i", 0.248, 0, 0.2717], ["Zn", "4i", 0.3401, 0, 0.0051]], "relaxed_in": "r²SCAN", "starting_structure": "a calculated one from the Alexandria database"}, "values": {"sites": {"Au1": {"isomer_shift_mm_per_s": null, "quadrupole_splitting_mm_per_s": 1.06, "Vzz_1e21_V_per_m2": 9.46, "asymmetry": 0.61, "Vzz_axis": "at 46° to its shortest bond (to Zn)"}, "Au2": {"isomer_shift_mm_per_s": null, "quadrupole_splitting_mm_per_s": -1.0, "Vzz_1e21_V_per_m2": -8.4, "asymmetry": 0.87, "Vzz_axis": "towards a neighbouring Au"}, "Au3": {"isomer_shift_mm_per_s": null, "quadrupole_splitting_mm_per_s": -0.76, "Vzz_1e21_V_per_m2": -7.09, "asymmetry": 0.3, "Vzz_axis": "at 80° to its shortest bond (to Zn)"}, "Au4": {"isomer_shift_mm_per_s": null, "quadrupole_splitting_mm_per_s": 1.23, "Vzz_1e21_V_per_m2": 11.4, "asymmetry": 0.31, "Vzz_axis": "along a"}}}, "ground_state": {"method": "r²SCAN", "program": "dft", "energy_above_hull_meV_per_atom": 32, "magnetic_order": "none"}, "notes_on_the_results": {"notes": ["The parameters are for atoms at rest. Velocities are for the γ ray of 77.3 keV. The splitting has the sign of eQVzz, for the ground level's tabulated quadrupole moment Q of +547 mb (Stone, IAEA, INDC(NDS)-0833, 2021). A site's number counts its element's sites in the structure's order.", "At Au1 the isomer shift comes out as +0.97 mm/s.", "At Au1, a coarser mesh of k-points changes the quadrupole splitting by 0.05 mm/s.", "At Au2 the isomer shift comes out as +2.04 mm/s.", "At Au3 the isomer shift comes out as +1.12 mm/s.", "At Au4 the isomer shift comes out as +0.86 mm/s.", "By Löwdin's projections in the DFT code, Au1's d orbitals hold 9.77 electrons, and dxy + dx²−y² − (dxz + dyz)/2 − dz² is −0.02, with z along the axis of Vzz; Au2's d orbitals hold 9.78 electrons, and dxy + dx²−y² − (dxz + dyz)/2 − dz² is 0.00, with z along the axis of Vzz; Au4's d orbitals hold 9.78 electrons, and dxy + dx²−y² − (dxz + dyz)/2 − dz² is −0.02, with z along the axis of Vzz. These counts move charge from anions to cations, so they compare only between sites with like neighbours, and to about 0.03 electron. A positive imbalance makes Vzz more positive, but uneven p orbitals, which aren't counted, often outweigh it.", "The isomer shift is against a source in Pt, from the density at the nucleus by a straight line that is fitted to the measured shifts of 12 sites. It misses those by nearly a fifth of their range, so the shift isn't given as a value.", "The remaining notes are on the crystal's structure and ground state.", "The crystal's relaxation moved far from the starting structure."]}, "run_times": {"this_property": ["r²SCAN single point with electric field gradients (12 atoms, 972 k-points): 52 s on 16 vCPUs (Intel Xeon).", "r²SCAN single point with electric field gradients on a coarser k-mesh as a check (12 atoms, 480 k-points): 42 s on 4 vCPUs (Intel Xeon).", "r²SCAN single point (12 atoms, 480 k-points): 39 s on 16 vCPUs (Intel Xeon).", "Together these used 27 vCPU-minutes."]}}